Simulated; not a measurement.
{"formula": "PdPt7Bi2Sb2", "space_group": "I4/mmm", "property": "Mössbauer parameters", "of": {"nucleus": "121Sb"}, "method": {"name": "r²SCAN", "program": "dft", "known_error": "In our tests its isomer shifts missed 16 measured ones by 0.5 mm/s on average, and its quadrupole couplings missed 83 measured ones of various elements, three of them Sb's, by 10% in the median."}, "notes": ["The parameters are for atoms at rest. Velocities are for the γ ray of 37.13 keV. The coupling is eQVzz, for the ground level's tabulated quadrupole moment Q of −543 mb (Stone, IAEA, INDC(NDS)-0833, 2021).", "The isomer shift is against InSb, from the density at the nucleus by a straight line that is fitted to the measured shifts of 16 sites. In our tests that line put InSb itself at +0.47 mm/s, and not at zero. How well it ranks similar crystals hasn't been tested.", "Spin–orbit coupling is left out, which can move the gradients at and beside Pt, Bi and Sb. In our tests it moved some heavy elements' by next to nothing, and Bi's in Bi₂Se₃ by over half."], "values": {"sites": {"Sb": {"isomer_shift_mm_per_s": 0.45, "quadrupole_coupling_mm_per_s": 8.35, "Vzz_1e21_V_per_m2": -19.0, "asymmetry": 0, "Vzz_axis": "along c (towards a neighbouring Pt)"}}}, "structure": {"cell": {"a": 3.969, "c": 31.775}, "sites": [["Pd", "2a", 0, 0, 0], ["Pt", "2b", 0, 0, 0.5], ["Pt", "4e", 0, 0, 0.301], ["Pt", "8g", 0, 0.5, 0.0634], ["Bi", "4e", 0, 0, 0.2133], ["Sb", "4e", 0, 0, 0.3829]], "relaxed_in": "r²SCAN", "starting_structure": "a calculated one from the Alexandria database"}, "ground_state": {"method": "r²SCAN", "program": "dft", "energy_above_hull_meV_per_atom": 38, "magnetic_order": "none"}, "notes_on_the_results": {"notes": ["By Löwdin's projections, Sb's valence shell holds 1.69 s and 3.19 p electrons, of which the p orbital along the axis of Vzz holds 1.17 electrons, and the two across it 1.01 each on average. These counts move charge from anions to cations, so they compare only between sites with like neighbours, and to about 0.03 electron. In our tests an imbalance of under 0.2 electron followed the gradient poorly. In a few test crystals an s electron was worth about −19 mm/s of shift, and a p electron +1."]}, "run_times": {"this_property": ["r²SCAN single point with electric field gradients (12 atoms, 784 k-points): 16 s on 16 vCPUs (AMD EPYC).", "r²SCAN single point with electric field gradients (12 atoms, 400 k-points): 25 s on 4 vCPUs (AMD EPYC).", "r²SCAN single point (12 atoms, 400 k-points): 33 s on 4 vCPUs (AMD EPYC).", "Together these used 8.1 vCPU-minutes."]}}